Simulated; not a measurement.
{"formula": "SrRh4Bi12", "space_group": "Im-3", "property": "Bader charges", "method": {"name": "r²SCAN+rVV10, with Bader's analysis of the density", "program": "our DFT code", "known_error": "In our tests on over 100 crystals, our DFT code's and VASP's mean charges of an element differed by 0.01 e in the median, and by about 0.3 e at most, in perchlorates, where our DFT code's match a calculation with all the electrons."}, "notes": ["A Bader charge is not an oxidation state: in a salt it's usually smaller, and in an alloy it also counts how the atoms share the space.", "Our own script averages the atoms' charges, and gives any maximum of the density on a bond between two like atoms of a non-metal or metalloid to those atoms.", "Electrons between the atoms, as in an electride, count as an atom's unless the density has a maximum there.", "The values leave out spin–orbit coupling."], "values": {"mean_charges_e": {"Sr": 1.37, "Rh": -0.59, "Bi": 0.08}, "mean_basin_volumes_Å3": {"Sr": 21.0, "Rh": 20.6, "Bi": 29.9}}, "structure": {"cell": {"a": 9.738}, "sites": [["Sr", "2a", 0, 0, 0], ["Rh", "8c", 0.25, 0.25, 0.25], ["Bi", "24g", 0, 0.1593, 0.3366]], "relaxed_in": "r²SCAN+rVV10", "starting_structure": "a calculated one from the Alexandria database"}, "ground_state": {"method": "r²SCAN+rVV10", "program": "our DFT code", "energy_above_hull_meV_per_atom": 0, "magnetic_order": "none"}, "run_times": {"this_property": ["Our DFT code, r²SCAN+rVV10 single point with Bader charges (17 atoms, 6×6×6 k-mesh): 28 s on 16 vCPUs (Intel Xeon)."]}}